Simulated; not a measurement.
{"formula": "TaCl3", "space_group": "C2/m", "property": "relaxed structure and ground state", "method": {"name": "r²SCANh", "program": "dft", "in_general": "The crystal is relaxed with density functional theory in a plane-wave PAW code, using r²SCANh, a hybrid of r²SCAN with a tenth of exact exchange, with spin. DFT starts from a learned potential's guess (PET-MAD or PET-OMat) where that lies near the starting structure, and from the starting structure too where the guess goes far. A few collinear magnetic orders are tried wherever a moment survives, and the relaxation keeps the starting symmetry unless such an order lowers it. All this is at 0 K, for perfectly ordered crystals, without zero-point energy, spin–orbit coupling, a Hubbard U or long-range dispersion forces. Here r²SCAN relaxes each crystal first and searches its magnetic orders. r²SCANh then relaxes it again on a coarser k-mesh, and its energy is corrected to the usual mesh by the change that r²SCAN shows between the two. That leaves an error of about 2 meV per atom in an insulator, and up to 20 in a metal. Where both functionals give a crystal no moments and a gap of over 0.15 eV, and r²SCAN shows that the coarser mesh displaces its structure, that is corrected in the same way.", "caveats": ["We have no measured structure of TaCl₃. This layered one is hypothetical, and may not be the solid that was measured."]}, "structure": {"cell": {"a": 6.198, "b": 9.861, "c": 6.63, "beta": 105.69}, "sites": [["Ta", "4g", 0, 0.1316, 0], ["Cl", "4i", 0.2468, 0, 0.2713], ["Cl", "8j", 0.2351, 0.3301, 0.2096]], "relaxed_in": "r²SCANh", "starting_structure": "a calculated one from the Alexandria database", "before_relaxation": {"space_group": "C2/m", "cell": {"a": 6.27, "b": 9.908, "c": 7.111, "beta": 105.27}, "sites": [["Ta", "4g", 0, 0.1333, 0], ["Cl", "4i", 0.2424, 0, 0.2536], ["Cl", "8j", 0.2338, 0.3306, 0.1957]]}}, "values": {"volume_Å3_per_atom": 24.38, "density_g_per_cm3": 4.89, "formation_energy_eV_per_atom": -1.46, "band_gap_eV": 1.27, "least_direct_gap_eV": 1.32, "magnetic_order": "none"}, "notes_on_the_results": {"notes": ["Relaxed TaCl₃: space group C2/m, 8 atoms in the primitive cell, 24.38 Å³ per atom, 4.89 g/cm³", "Neighbours: Ta has 6 Cl (2 at 2.40, 2 at 2.45 and 2 at 2.61 Å) and 1 Ta at 2.60 Å [TaCl₆ octahedron, angles 80 to 115°]. Cl1 has 2 Ta at 2.40 Å (65° apart). Cl2 has 2 Ta at 2.45 and 2.61 Å (100° apart).", "The strongest bonds, judged by their lengths, form layers, and the shortest contact between those is Cl–Cl at 3.73 Å.", "DFT ends in this structure both from the starting structure and from a learned potential's guess. Those two relaxations were in r²SCAN, from whose result r²SCANh went on.", "Formation energy: −1.460 eV per atom, from bcc Ta (space group Im-3m) and Cl₂ molecules.", "Magnetism: no moments. No lower state with moments came from a search in r²SCAN, or from a start with high spins in r²SCANh.", "r²SCAN had relaxed the crystal to 24.41 Å³ per atom.", "Band gap (r²SCANh): 1.27 eV, indirect, from the zone-boundary point k = (0, 1, 0) to a point near k = (0.2, 0.96, 0.34). The least direct gap is 1.32 eV, at the zone-boundary point k = (0, 1, 0). On this structure r²SCAN's gap is 0.62 eV, and its least direct gap is 0.66 eV. Here k is in the reciprocal axes of the conventional cell."]}, "run_times": {"this_calculation": ["The learned potential PET-MAD, first guess at the structure, which DFT may not use (8 atoms): 10 s on 4 vCPUs (AMD EPYC).", "r²SCAN single point, 8 runs (8 atoms): from 3 s (63 k-points, light settings) to 16 s (63 k-points, spin-polarised, light settings) on 4 vCPUs (AMD EPYC), summing to 73 s.", "r²SCAN relaxation, 2 runs (8 atoms): 5 s (192 k-points, 2 steps) and 10 s (100 k-points, 7 steps) on 16 vCPUs (AMD EPYC).", "r²SCAN relaxation, 2 runs (8 atoms, 48 k-points, 6 steps): 6 to 14 s each on 4 vCPUs (AMD EPYC).", "r²SCANh single point, 3 runs (8 atoms): from 9 s (45 k-points) to 16 s (45 k-points, spin-polarised) on 16 vCPUs (AMD EPYC), summing to 39 s.", "r²SCANh single point, 2 runs (8 atoms, 45 k-points): 37 s and 82 s (spin-polarised) on 16 vCPUs (AMD EPYC).", "PBEsol+U single point (8 atoms, 18 k-points, spin-polarised): 4 s on 4 vCPUs (AMD EPYC).", "PBEsol+U search for the lowest filling of the orbitals (8 atoms, 18 k-points, spin-polarised, light settings): 67 s on 4 vCPUs (AMD EPYC).", "PBEsol+U single point (8 atoms, 18 k-points, spin-polarised): 5 s on 4 vCPUs (AMD EPYC).", "r²SCANh relaxation (8 atoms, 45 k-points, 5 steps): 43 s on 16 vCPUs (Intel Xeon).", "r²SCAN single point with band energies (8 atoms, 135 k-points, bands at 216 k-points): 8 s on 16 vCPUs (AMD EPYC).", "r²SCAN single point with band energies, 2 runs (8 atoms, 135 k-points): 6 s (bands at 32 k-points) and 7 s (bands at 27 k-points) on 4 vCPUs (AMD EPYC).", "r²SCANh single point with band energies (8 atoms, 84 k-points, bands at 3 k-points): 20 s on 16 vCPUs (AMD EPYC).", "Together these used 78 vCPU-minutes."]}}